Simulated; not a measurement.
{"formula": "RbTlGa2Cl8", "space_group": "R-3", "property": "electric field gradients and quadrupole couplings", "method": {"name": "r²SCAN+rVV10", "program": "dft", "known_error": "In our tests on 74 crystals, 83 quadrupole couplings of various elements lay typically 10% from the measured ones, and within 25% four times in five, though small ones can be far off."}, "notes": ["The gradients are for atoms at rest. Vzz is the tensor's principal value of largest size. A coupling is the size of eQVzz/h, for the isotope's tabulated quadrupole moment Q (Stone, IAEA, INDC(NDS)-0833, 2021). A site's number counts its element's sites in the structure's order.", "Spin–orbit coupling is left out, which can move the gradients at and beside Tl. In our tests it moved some heavy elements' by next to nothing, and Bi's in Bi₂Se₃ by over half.", "We haven't compared a gradient at Tl with measurement, so the known error doesn't cover it.", "The remaining notes are on the crystal's structure and ground state.", "Without spin–orbit coupling, the gap in r²SCAN+rVV10 of a halide of Tl or Pb is typically about 10% too narrow."], "structure": {"cell": {"a": 6.78, "c": 26.29}, "sites": [["Rb", "3a", 0, 0, 0], ["Tl", "3b", 0, 0, 0.5], ["Ga", "6c", 0, 0, 0.2374], ["Cl", "6c", 0, 0, 0.1548], ["Cl", "18f", -0.0043, 0.4242, 0.9332]], "relaxed_in": "r²SCAN+rVV10", "starting_structure": "a calculated one from the Alexandria database"}, "values": {"sites": {"Rb": {"Vzz_1e21_V_per_m2": 0.91, "asymmetry": 0.0, "isotope": "87Rb", "quadrupole_coupling_size_MHz": 2.94, "highest_NQR_line_MHz": 1.47}, "Tl": {"Vzz_1e21_V_per_m2": -8.73, "asymmetry": 0.0}, "Ga": {"Vzz_1e21_V_per_m2": -0.89, "asymmetry": 0.0, "isotope": "69Ga", "quadrupole_coupling_size_MHz": 3.69, "highest_NQR_line_MHz": 1.85}, "Cl1": {"Vzz_1e21_V_per_m2": 17.2, "asymmetry": 0.0, "Vzz_axis": "along c (towards a neighbouring Ga)", "isotope": "35Cl", "quadrupole_coupling_size_MHz": 34.0, "highest_NQR_line_MHz": 17.0}, "Cl2": {"Vzz_1e21_V_per_m2": 16.0, "asymmetry": 0.17, "Vzz_axis": "towards a neighbouring Ga", "isotope": "35Cl", "quadrupole_coupling_size_MHz": 31.6, "highest_NQR_line_MHz": 15.9}}}, "ground_state": {"method": "r²SCAN+rVV10", "program": "dft", "energy_above_hull_meV_per_atom": 5, "magnetic_order": "none"}, "notes_on_the_results": {"notes": ["By Löwdin's projections, Cl1's p orbital along the axis of Vzz holds 1.62 electrons, and the two across it 1.90 each on average; Cl2's p orbital along the axis of Vzz holds 1.63 electrons, and the two across it 1.90 each on average. These counts move charge from anions to cations, so they compare only between sites with like neighbours, and to about 0.03 electron. In our tests such counts followed large changes of a gradient, but not always those of about 10%."]}, "run_times": {"this_property": ["r²SCAN+rVV10 single point with electric field gradients (12 atoms, 196 k-points): 8 s on 16 vCPUs (AMD EPYC).", "r²SCAN+rVV10 single point (12 atoms, 196 k-points): 19 s on 16 vCPUs (Intel Xeon).", "Together these used 7.2 vCPU-minutes."]}}